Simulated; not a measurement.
{"property": "binding energies and charge levels of a defect pair", "host": "monoclinic ZrO₂", "formula": "ZrO2", "space_group": "P2_1/c", "defect": "Si on a site of Zr next to Si on a site of Zr", "symbol": "Si_Zr–Si_Zr", "method": "The defects' values and the gaps are calculated by DFT, and not measured. The main ones are the hybrid HSE06's, with PBE0's and r²SCAN's beside them where those were obtained. The program is the DFT code, a plane-wave PAW code, at 420 eV, with one mean-value k-point in each supercell. In every functional the cell is held at r²SCAN's lattice, and the host's sites and the distances between them are r²SCAN's. At each charge r²SCAN relaxed many starts in the small cell (sites, bonds made or broken, spins and random moves), and the best of those in the main cell. HSE06 then relaxed the best few at the charges that might be stable, with further starts where a carrier might settle on one atom. PBE0, whose gap is wider, relaxed HSE06's lowest states again. Charged cells have Kumagai and Oba's correction (Phys. Rev. B 89, 195205), by our own code, with the static permittivity. Band edges are the perfect crystal's in the same functional, a hybrid's from a coarse mesh plus r²SCAN's change to a fine one, and they aren't shifted to the measured gap. A hybrid's band edges have the atoms where its own relaxed perfect supercell has them. As a check of the size, r²SCAN's lowest structures were relaxed again in the large cell. There is no spin–orbit coupling, dispersion term or vibrational energy. Each run's spin is collinear and fixed. Open shells with no net spin were tried only on dangling bonds in a covalent crystal, or where some moments had turned over by themselves. Holes on separate anions were mostly tried only with parallel spins, so their net spin is undecided.", "known_error": "Against 60 measured levels of pairs, most of them in Si and none a deep one in an oxide, this method's HSE06 missed by 0.09 eV on average and by at most 0.42, so close levels or spins may be in the wrong order, and 14 of the 60 came out metastable or at or beyond a band's edge. Against 18 measured binding energies HSE06 missed by 0.21 eV on average and by at most 0.74, nearly always binding too strongly. Other functionals' values weren't checked against measurements. Levels in wide-gap oxides and nitrides are probably less sure, since they move with the share of exact exchange. The large cell moved about 95% of r²SCAN's levels and bindings by 0.09 eV or less, though it tends to move a layered host's further. Searching 61 defects again, with three times the random moves, found a lower state in HSE06 for 5 of them, by 0.2 to 0.5 eV, and at 7 of 183 stable charges.", "definitions": "The two parts are nearest neighbours of their kinds of site, and an interstitial lies beside its partner or on an atom beside it. A binding energy is the separate parts' energy less the pair's, so it's positive where they attract. At a fixed charge the parts share it in the cheapest way that their counted states allow, which may leave a hole (h⁺) or an electron (e⁻) to the crystal. At a given Fermi level each has its own stable charge, and electrons come and go at that level. A neutral defect is the lowest of its neutral state and its charged ones with their carriers given to the crystal, at the band's edge or self-trapped. Each charge has the lowest sites, shape and spin that were found for it, so a level may join states on unlike sites. Levels are thermodynamic. Stable charges, structures and unlabelled values are HSE06's. A level at or just beyond an edge is of a localised state, and may lie inside the real gap, above all where HSE06's is too narrow. Another functional's values are for the same charges, from its own valence band, and may lie outside its own gap. They're left out where no such state was obtained in it, or its lowest isn't counted. A state isn't counted if a carrier has over 30% of its weight spread on the far half of the atoms, so shallow, hydrogen-like levels are missing, and such a donor or acceptor shows as charged across the gap. Nor is one in which the host breaks down at an extreme charge, by joining its anions with more holes than the parts bring or by further atoms leaving their sites, though most that have a milder charge's shape do count, as do most pairs with v_O at +2. Such states weren't searched in full. A state's energy is its cell's less the perfect cell's, with its electrons exchanged at the valence band's top and no reservoir for its atoms. Its nearest atoms are in Å from its middle. An atom's moment is the spin in its share of the cell, which can be a neighbour's dangling bond's. A small v is a vacancy.", "notes_with_values_in_HSE06_unless_they_name_another_method": ["Some of these results are doubtful; see the notes after them."], "band_gap_eV": {"HSE06": 5.29, "PBE0": 6.04, "r2SCAN": 4.16}, "binding_energies": {"at_fixed_charge": [{"reaction": "Si_Zr(0) + Si_Zr(+1) → Si_Zr–Si_Zr(+1)", "binding_eV": {"HSE06": 0.93, "PBE0": 0.93, "r2SCAN": 1.05, "r2SCAN_in_the_large_cell": 0.98}}, {"reaction": "Si_Zr(0) + Si_Zr(0) → Si_Zr–Si_Zr(0)", "binding_eV": {"HSE06": 0.77, "PBE0": 0.79, "r2SCAN": 0.88, "r2SCAN_in_the_large_cell": 0.84}}, {"reaction": "Si_Zr(-1) + Si_Zr(-1) → Si_Zr–Si_Zr(-2)", "binding_eV": {"HSE06": 0.95, "PBE0": 0.94, "r2SCAN": 0.67, "r2SCAN_in_the_large_cell": 0.65}}], "by_fermi_level_in_HSE06": [{"fermi_level": "the host's own trapped hole's", "reaction": "Si_Zr(+1) + Si_Zr(+1) + e⁻ → Si_Zr–Si_Zr(+1)", "binding_eV": {"HSE06": 0.34}}, {"fermi_level": "mid-gap", "reaction": "Si_Zr(0) + Si_Zr(0) → Si_Zr–Si_Zr(0)", "binding_eV": {"HSE06": 0.77}}, {"fermi_level": "the conduction band's bottom", "reaction": "Si_Zr(-2) + Si_Zr(-2) → Si_Zr–Si_Zr(-2) + 2 e⁻", "binding_eV": {"HSE06": 0.1}}], "between_neutral_defects_in_HSE06": {"binding_eV": {"HSE06": 0.77}, "with_their_carriers_in_the_crystal": []}}, "stable_charges_in_HSE06": [1, 0, -2], "charge_transition_levels": [{"transition": "(+1/0)", "above_valence_band_eV": {"HSE06": 0.94, "PBE0": 1.32, "r2SCAN": 0.32, "r2SCAN_in_the_large_cell": 0.28}, "below_conduction_band_in_HSE06_eV": 4.35}, {"transition": "(0/-2)", "above_valence_band_eV": {"HSE06": 4.69, "PBE0": 5.08, "r2SCAN": 4.05, "r2SCAN_in_the_large_cell": 4.07}, "below_conduction_band_in_HSE06_eV": 0.6}], "levels_of_metastable_charges_between": [{"transition": "(0/-1)", "above_valence_band_eV": {"HSE06": 5.14}, "below_conduction_band_in_HSE06_eV": 0.15}, {"transition": "(-1/-2)", "above_valence_band_eV": {"HSE06": 4.23}, "below_conduction_band_in_HSE06_eV": 1.06}], "parts_alone": {"Si_Zr": {"stable_charges_in_HSE06": [1, 0, -1, -2], "charge_transition_levels": [{"transition": "(+1/0)", "above_valence_band_eV": {"HSE06": 0.79, "PBE0": 1.18, "r2SCAN": 0.15, "r2SCAN_in_the_large_cell": 0.14}, "below_conduction_band_in_HSE06_eV": 4.5}, {"transition": "(0/-1)", "above_valence_band_eV": {"HSE06": 4.77, "PBE0": 5.15, "r2SCAN": 3.94, "r2SCAN_in_the_large_cell": 3.98}, "below_conduction_band_in_HSE06_eV": 0.51}, {"transition": "(-1/-2)", "above_valence_band_eV": {"HSE06": 4.86, "PBE0": 5.26, "r2SCAN": 4.2, "r2SCAN_in_the_large_cell": 4.2}, "below_conduction_band_in_HSE06_eV": 0.42}]}}, "states": [{"method": "HSE06", "charge": 1, "stable_for_fermi_levels_eV": [0.0, 0.94], "net_spin_μB": 1, "structure": "One Si lies 0.80 Å from a 7-fold site of Zr, with 4 O at 1.63 to 1.65 Å. One Si lies 0.34 Å from a 7-fold site of Zr, with 6 O at 1.77 to 1.90 Å. Those two atoms are 3.20 Å apart. Its largest moments, in μB, are 0.60 on O and 0.34 on O.", "energy_eV": {"HSE06": 7106.776}, "of_which_Kumagai_Oba_correction_eV": -0.214, "nearest_atoms": ["Si -0.41 0.90 1.26", "Si 0.41 -0.90 -1.26", "O -1.10 -0.11 2.34", "O -1.38 2.21 1.23", "O 1.23 0.74 1.44", "O -0.57 0.39 -0.30", "O -1.07 -1.89 -1.33", "O -0.25 -0.15 -2.77", "O 1.17 -1.71 0.17", "O 1.79 0.27 -1.62", "O 1.43 -2.18 -2.21", "O 1.28 0.29 3.53", "Zr -2.41 1.85 -0.62", "O 1.28 3.18 0.34"], "next_state_found": {"method": "HSE06", "higher_by_eV": {"HSE06": 0.16}, "net_spin_μB": 1, "structure": "One Si lies 0.79 Å from a 7-fold site of Zr, with 4 O at 1.63 to 1.67 Å. One Si lies 0.59 Å from a 7-fold site of Zr, with 4 O at 1.64 to 1.68 Å. Those two atoms are 4.16 Å apart. Its largest moments, in μB, are 0.57 on O and 0.40 on O."}}, {"method": "HSE06", "charge": 0, "stable_for_fermi_levels_eV": [0.94, 4.69], "net_spin_μB": 0, "structure": "One Si lies 0.82 Å from a 7-fold site of Zr, with 4 O at 1.64 to 1.66 Å. One Si lies 0.38 Å from a 7-fold site of Zr, with 6 O at 1.77 to 1.89 Å. Those two atoms are 3.13 Å apart.", "energy_eV": {"HSE06": 7107.717}, "of_which_Kumagai_Oba_correction_eV": 0, "nearest_atoms": ["Si -0.35 0.90 1.23", "Si 0.35 -0.90 -1.23", "O 1.29 0.79 1.21", "O -1.35 2.21 1.23", "O -1.04 -0.10 2.33", "O -0.65 0.37 -0.32", "O -1.12 -1.90 -1.30", "O -0.29 -0.16 -2.75", "O 1.09 -1.72 0.22", "O 1.74 0.26 -1.61", "O 1.38 -2.18 -2.16", "Zr -2.43 1.86 -0.55", "O 1.24 3.25 0.40", "O 1.25 0.23 3.69"], "next_state_found": {"method": "HSE06", "higher_by_eV": {"HSE06": 0.21}, "net_spin_μB": 0, "structure": "One Si lies 0.56 Å from a 7-fold site of Zr, with 4 O at 1.65 to 1.70 Å. One Si lies 0.52 Å from a 7-fold site of Zr, with 4 O at 1.65 to 1.70 Å. Those two atoms are 3.97 Å apart."}}, {"method": "HSE06", "charge": -1, "stable_for_fermi_levels_eV": null, "net_spin_μB": 1, "structure": "One Si lies 0.80 Å from a 7-fold site of Zr, with 4 O at 1.64 to 1.66 Å. One Si lies 0.37 Å from a 7-fold site of Zr, with 6 O at 1.78 to 1.87 Å. Those two atoms are 3.12 Å apart. Its largest moments, in μB, are 0.34 on Zr.", "energy_eV": {"HSE06": 7112.859}, "of_which_Kumagai_Oba_correction_eV": 0.34}, {"method": "HSE06", "charge": -2, "stable_for_fermi_levels_eV": [4.69, 5.29], "net_spin_μB": 0, "structure": "One Si lies 0.61 Å from a 7-fold site of Zr, with 3 O at 1.67 to 1.71 Å and 1 Si at 2.33 Å. One Si lies between the sites, with 4 O at 1.62 to 2.00 Å, 1 Si at 2.33 Å and 1 Zr at 2.73 Å. A 7-fold site of Zr is empty, 4.18 Å from the Si and 2.22 Å from the Si. Those two atoms are 2.33 Å apart.", "energy_eV": {"HSE06": 7117.088}, "of_which_Kumagai_Oba_correction_eV": 0.808, "nearest_atoms": ["Si 1.16 -1.71 -0.53", "Si 0.39 0.31 0.34", "O -0.86 -0.01 -0.63", "O 0.30 -2.83 0.37", "O 0.49 -1.92 -2.06", "O -0.37 0.37 1.86", "O 0.64 1.98 0.25", "O 2.66 -2.32 -1.07", "O 2.14 0.38 1.31", "O -2.34 3.00 -1.38", "O -3.24 0.18 1.34", "O -2.81 3.09 1.47", "O 2.58 -2.37 1.57", "O -3.01 0.18 -1.75", "Zr 1.05 1.86 2.49", "O 2.62 0.49 -1.56", "Zr 1.79 -3.41 -2.90"], "next_state_found": {"method": "HSE06", "higher_by_eV": {"HSE06": 0.47}, "net_spin_μB": 0, "structure": "One Si lies 0.53 Å from a 7-fold site of Zr, with 4 O at 1.64 to 1.71 Å. One Si lies 0.49 Å from a 7-fold site of Zr, with 3 O at 1.76 to 1.79 Å. Those two atoms are 3.95 Å apart."}}, {"method": "HSE06", "charge": -3, "stable_for_fermi_levels_eV": null, "net_spin_μB": 1, "structure": "One Si lies 0.81 Å from a 7-fold site of Zr, with 4 O at 1.60 to 1.66 Å. One Si lies between the sites, with 3 O at 1.71 to 1.73 Å and 1 Zr at 2.82 Å. A 7-fold site of Zr is empty, 4.22 Å from the Si and 1.08 Å from the Si. Those two atoms are 3.24 Å apart. Its largest moments, in μB, are 0.43 on Zr.", "energy_eV": {"HSE06": 7122.716}, "of_which_Kumagai_Oba_correction_eV": 1.392}, {"method": "HSE06", "charge": -4, "stable_for_fermi_levels_eV": null, "net_spin_μB": 0, "structure": "One Si lies 0.50 Å from a 7-fold site of Zr, with 3 O at 1.76 to 1.80 Å. One Si lies 0.55 Å from a 7-fold site of Zr, with 3 O at 1.77 to 1.80 Å. Those two atoms are 3.33 Å apart.", "energy_eV": {"HSE06": 7128.135}, "of_which_Kumagai_Oba_correction_eV": 2.141}], "search": {"charges_tried": [-4, -3, -2, -1, 0, 1], "r2SCAN_relaxations_in_the_small_cell": 370, "r2SCAN_relaxations_in_the_main_cell": 47, "HSE06_relaxations": 26}, "host_crystal": {"lattice": "relaxed in r²SCAN", "primitive_cell_Å": ["5.1540 0.0000 -0.0098", "0.0000 5.2256 0.0000", "-0.8618 0.0000 5.2606"], "atoms_Å": ["Zr 0.9036 0.2201 1.5249", "Zr 3.3885 5.0055 3.7259", "Zr 3.8195 2.8328 1.0956", "Zr 0.4727 2.3927 4.1552", "O -0.1904 3.8812 2.7459", "O 4.4826 1.3444 2.5049", "O 4.0516 1.2684 5.1352", "O 0.2405 3.9572 0.1156", "O 1.6574 0.8734 3.4432", "O 2.6348 4.3522 1.8076", "O 2.2039 3.4861 4.4379", "O 2.0883 1.7394 0.8129"], "static_permittivity_in_r2SCAN_xx_yy_zz": [22.5, 21.0, 16.8], "supercells": {"small": {"atoms": 72, "nearest_image_Å": 9.6}, "main": {"atoms": 144, "nearest_image_Å": 12.5, "matrix": [[-1, -2, -1], [1, -2, 1], [-2, 1, 1]], "k_point": [0.23, -0.23, 0.208]}, "large": {"atoms": 288, "nearest_image_Å": 16}}}, "notes_on_the_results": {"notes_with_values_in_HSE06_unless_they_name_another_method": ["The perfect crystal may itself gain by joining two O atoms where the Fermi level is near the valence band, so values there may be those of a metastable host.", "Si_Zr–Si_Zr(-2) has more electrons than such parts usually hold, near the conduction band, so some may be the host's own.", "Si_Zr(-2) has more electrons than such parts usually hold, near the conduction band, so some may be the host's own.", "The search of Si_Zr–Si_Zr went no further than +1, though its parts alone reach +2 in all, so near the valence band a level may be missing and the binding too weak.", "In HSE06 the host traps a hole by itself, 0.21 eV from the band's edge, so a further one that a defect holds no more than 0.05 eV deeper isn't counted."]}, "run_times": ["search of many r²SCAN relaxations, four at a time, in the small cell, 7 runs (72 atoms): 798 to 1,719 s each on 16 vCPUs (AMD EPYC).", "r²SCAN relaxation, in the main cell, 49 runs: 39 to 292 s each on 8 vCPUs (AMD EPYC, Intel Xeon).", "HSE06 band edges, in the primitive cell (12 atoms): 15 s on 32 vCPUs (AMD EPYC).", "r²SCAN band edges, in the primitive cell, 2 runs (12 atoms): 4 to 33 s each on 32 vCPUs (AMD EPYC).", "HSE06 relaxation, in the main cell, 27 runs: 6 to 19 s each on one H100.", "r²SCAN relaxation, in the large cell, 4 runs: 4 to 10 s each on one H100.", "PBE0 relaxation, in the main cell, 4 runs: 6 to 10 s each on one H100.", "PBE0 band edges, in the primitive cell (12 atoms): 13 s on 32 vCPUs (AMD EPYC).", "HSE06 band edges, in the primitive cell (12 atoms): 33 s on 16 vCPUs (Intel Xeon).", "PBE0 band edges, in the primitive cell (12 atoms): 25 s on 16 vCPUs (Intel Xeon)."]}